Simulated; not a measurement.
{"formula": "C10H2Cl4F3NO2", "space_group": "P-1", "property": "refractive index and optical absorption", "method": {"name": "r²SCAN+rVV10 by independent particles, moved to HSE06's gap, without excitons, local fields, phonons or spin–orbit coupling", "program": "dft", "known_error": "In our tests on three crystals of molecules or rare-gas atoms the refractive index was 6 to 9% too high, partly because their relaxed cells are denser than the measured ones."}, "notes": ["Local fields, which are strong in a molecule or a molecular ion, would lower the index most along its bonds, and can halve the birefringence, though they hardly changed a carbonate's.", "The onsets rest on HSE06's gap, which is too narrow in such crystals, and leave out excitons, which lower a real edge and so take back much of that error, or reverse it. In our two tests, that gap lay 0.3 and 0.4 eV above the measured edge of absorption.", "Coordinates of k are in the reciprocal axes of the conventional cell.", "The remaining notes are on the crystal's structure and ground state.", "In a crystal of molecules, the gap in r²SCAN+rVV10 was typically 35 to 45% narrower than by G₀W₀ in our tests."], "structure": {"cell": {"a": 4.789, "b": 10.842, "c": 12.069, "alpha": 102.31, "beta": 102.35, "gamma": 92.72}, "sites": [["C", "2i", 0.0611, 0.4926, 0.2107], ["C", "2i", 0.0752, 0.3813, 0.6315], ["C", "2i", 0.0686, 0.386, 0.1253], ["C", "2i", 0.0909, 0.7266, 0.875], ["C", "2i", 0.105, 0.51, 0.7079], ["C", "2i", 0.1052, 0.9196, 0.3453], ["C", "2i", 0.2206, 0.6206, 0.239], ["C", "2i", 0.2431, 0.7308, 0.7884], ["C", "2i", 0.2434, 0.8159, 0.3976], ["C", "2i", 0.2555, 0.6205, 0.7045], ["H", "2i", 0.2094, 0.8282, 0.4856], ["H", "2i", 0.4723, 0.8256, 0.401], ["O", "2i", 0.1896, 0.341, 0.5527], ["O", "2i", 0.4046, 0.6596, 0.197], ["N", "2i", 0.122, 0.6909, 0.3323], ["Cl", "2i", 0.1034, 0.8581, 0.9823], ["Cl", "2i", 0.2632, 0.3888, 0.0222], ["Cl", "2i", 0.4212, 0.87, 0.7864], ["Cl", "2i", 0.4536, 0.6249, 0.6032], ["F", "2i", 0.1459, 0.916, 0.2383], ["F", "2i", 0.1801, 0.0877, 0.663], ["F", "2i", 0.2173, 0.0343, 0.4129]], "relaxed_in": "r²SCAN+rVV10", "starting_structure": "a measured one from the Crystallography Open Database"}, "values": {"refractive_index_at_long_wavelengths": 1.81, "electronic_permittivity": 3.28, "refractive_index_at_589_nm": 1.88, "refractive_index_at_589_nm_by_polarisation": {"at 48° from a": 1.51, "at 28° from b": 2.02, "at 34° from c": 2.07}, "birefringence_at_long_wavelengths": 0.483, "birefringence_at_589_nm": 0.558, "abbe_number": 14, "onset_of_direct_absorption_at_1_per_μm_eV": 3.63, "onset_above_band_gap_eV": 0.02, "onset_of_direct_absorption_at_10_per_μm_eV": 3.68, "direct_absorption_at_589_nm_per_μm": 0, "efficiency_of_an_ideal_solar_cell_0.5_μm_thick_by_direct_absorption_percent": 0.8}, "ground_state": {"method": "r²SCAN+rVV10", "program": "dft", "energy_above_hull_meV_per_atom": 145, "magnetic_order": "none"}, "notes_on_the_results": {"notes": ["Every transition is moved up by 0.77 eV, which makes the least direct gap 3.63 eV, as in HSE06. That is also its band gap, to within 0.02 eV.", "The transition across r²SCAN+rVV10's least direct gap, at a point near k = (−0.48, 0.42, 0.63), is weak: its Kane energy 2|p|²/m is 0.69 eV, as a mean over polarisations. That is summed over the 2 transitions within about 0.03 eV of the lowest. The first transition at that point whose mean Kane energy is 1 eV or more lies 1.05 eV higher. But absorption is strong just above that gap, so the transition across the least direct gap doesn't describe the edge.", "Some polarisation reaches 1 per μm at 3.63 eV, and at 3.76 eV all of them do, a spread of 0.14 eV. The first polarisation lies at 26° from b and the last at 38° from a, 87° apart.", "Up to 11 eV, the mean ε₂, smoothed by 0.1 eV, has 5 peaks, of which the lowest in energy and the most prominent are 3.3 at 3.9 eV, 6.0 at 4.9 eV, 1.5 at 6.8 eV and 1.5 at 7.6 eV."]}, "run_times": {"this_property": ["HSE06 single point with band energies (44 atoms, 20 k-points, bands at 8 k-points): 67 s on 32 vCPUs (Intel Xeon).", "r²SCAN+rVV10 single point with independent-particle optics (44 atoms, 36 k-points, 18-point k-mesh for the optics, 237 bands, k·p interpolation between the k-points): 29 s on 16 vCPUs (AMD EPYC).", "r²SCAN+rVV10 single point with independent-particle optics (44 atoms, 36 k-points, 1 k-point for the optics, 68 empty bands): 21 s on 16 vCPUs (AMD EPYC).", "Together these used 49 vCPU-minutes."]}}